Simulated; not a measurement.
{"formula": "PbMoO4", "space_group": "I4_1/a", "property": "the electronic and static permittivities, Born charges and optical vibrations at Γ", "method": {"name": "the dielectric response, starting from the crystal as relaxed in r²SCAN+D3", "program": "our DFT code", "run_in": "r²SCAN+D3", "as_run": ["Our DFT code calculated the response to a field and the vibrations at Γ by perturbation theory in r²SCAN+D3, for the relaxed crystal."], "by_quantity": ["birefringence: r²SCAN+D3, of the electrons alone, at long wavelengths; in size", "refractive index: r²SCAN+D3, of the electrons alone, at long wavelengths"], "in_general": "Perturbation theory gives the electronic permittivity and, except in most magnets, the Born charges. Where it can't take the ground state's functional, another stands in. Harmonic vibrations give the ions' part. Against measurements, r²SCAN's electronic permittivity was typically 5% off (HSE06's 2%), at worst 31% high or 66% low, and the top frequency 3%. Across 120 crystals, r²SCAN's static permittivity was typically 4% off below 20, and 21% above. Our DFT code gives the electrons' response and force constants. A repeat uses VASP. Our own scripts take slopes where runs give only forces or Berry phases, impose symmetry and sum rules, find the modes, and apply Gonze and Lee's formulas."}, "notes": ["Our DFT code calculated the response to a field and the vibrations at Γ by perturbation theory in r²SCAN+D3, for the relaxed crystal."], "caution": "Some of these results are doubtful; see the notes after them.", "structure": {"origin_choice": 2, "cell": {"a": 5.434, "c": 11.989}, "sites": [["Pb", "4a", 0, 0.25, 0.125], ["Mo", "4b", 0, 0.25, 0.625], ["O", "16f", 0.1403, 0.0167, 0.7068]], "relaxed_in": "r²SCAN+D3", "starting_structure": "a measured one from the Crystallography Open Database"}, "values": {"electronic_permittivity": 4.99, "static_permittivity": 25.2, "refractive_index": 2.235, "birefringence": 0.093, "lowest_optical_vibration_at_Γ_in_cm⁻¹": 65, "highest_vibration_at_Γ_without_the_longitudinal_shift_in_cm⁻¹": 887, "highest_vibration_at_Γ_with_the_longitudinal_shift_in_cm⁻¹": 897}, "notes_on_the_results": {"notes": ["Electronic permittivity ε∞, with the ions held: 5.13 in the plane of a and b and 4.72 along c, with a mean of 4.99. Well below the gap and above the vibrations, the mean gives a refractive index of 2.235, and the birefringence is 0.093, with the lower index for a field along c.", "Born charges in e, as means over directions: Pb +3.95, Mo +4.97, O −2.23 (principal values −4.22, −1.61 and −0.86).", "Static permittivity, with the ions free and the cell held: 25.0 in the plane of a and b and 25.5 along c, with a mean of 25.2. Of the 20.2 that the ions add to the mean, 11.1 comes from the vibration at 89 cm⁻¹ (kinetic energy 36% Pb, 33% O and 31% Mo) and 5.97 from that at 75 cm⁻¹ (43% Pb, 35% Mo and 21% O). The polar vibrations' mean frequency, weighted by what each adds and taken over inverse squares, is 89 cm⁻¹.", "Optical vibrations at Γ, without the longitudinal shift, run from 65 to 887 cm⁻¹, and number 33. The lowest one's kinetic energy is 97% Pb, and the highest one's 100% O. With the field that a long polar wave brings, the highest frequency in any direction is 897 cm⁻¹, and that vibration's kinetic energy is 79% O and 21% Mo."], "on_the_method": {"caveats": ["D3's coefficients change steeply with this crystal's size, which may have given it a false cell, energy, modulus or magnetic order."]}}, "run_times": {"this_calculation": ["Our DFT code, r²SCAN+D3 DFPT Γ-point phonons, permittivity and Born charges with their ground state (12 atoms, 75 k-points, 144-point k-mesh for the field's response in a reduced basis): 6.6 min on 16 vCPUs (Intel Xeon)."]}}